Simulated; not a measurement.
{"formula": "YScSb", "space_group": "I4/mmm", "property": "a calculation that gave no result", "of": {"calculation": "magnetocrystalline anisotropy", "settings": {"functional": "r2SCAN", "self-consistent": false}}, "method": {"name": "magnetocrystalline anisotropy, for the crystal as relaxed in r²SCAN+rVV10", "program": "dft"}, "notes": ["The remaining notes are on the crystal's structure and ground state.", "r²SCAN+rVV10 can give a metal moments that are too large, or that the real one lacks, and can choose the wrong order."], "caution": "The crystal's structure or ground state is in some doubt; see the notes after the results.", "structure": {"cell": {"a": 4.335, "c": 16.368}, "sites": [["Y", "4e", 0, 0, 0.1766], ["Sc", "4c", 0, 0.5, 0], ["Sb", "4e", 0, 0, 0.3689]], "relaxed_in": "r²SCAN+rVV10", "starting_structure": "a calculated one from the Open Quantum Materials Database"}, "ground_state": {"method": "r²SCAN+rVV10", "program": "dft", "energy_above_hull_meV_per_atom": 22, "magnetic_order": "ferromagnetic"}, "notes_on_the_results": {"notes": ["The anisotropy is not settled, since the spins' response to spin–orbit coupling could not be solved.", "The remaining notes are on the crystal's structure and ground state.", "The crystal lies 22 meV per atom above another structure of this formula, one built by analogy with a form of TbScSb, in space group P4/nmm."]}, "run_times": {"this_calculation": ["r²SCAN single point with force-theorem magnetic anisotropy, stopped by an error (6 atoms, 243 k-points, spin-polarised): 30 s on 16 vCPUs (Intel Xeon)."]}}